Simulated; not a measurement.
{"formula": "SrFe2AmO6", "space_group": "Pmn2_1", "property": "electric field gradients and quadrupole couplings", "method": {"name": "r²SCAN+U (U = 2.5 eV on Fe)", "program": "dft", "known_error": "In our tests on 74 crystals, none a known magnet or with a U, 83 quadrupole couplings lay typically 10% from the measured ones, but small ones can be far off, and in four salts with nearly degenerate d orbitals Fe's Mössbauer splittings were mostly 1.6 to 3 times too large."}, "notes": ["The gradients are for atoms at rest. Vzz is the tensor's principal value of largest size. A coupling is the size of eQVzz/h, for the isotope's tabulated quadrupole moment Q (Stone, IAEA, INDC(NDS)-0833, 2021). A site's number counts its element's sites in the structure's order.", "Spin–orbit coupling is left out, which can move the gradients at and beside Am. In our tests it moved some heavy elements' by next to nothing, and Bi's in Bi₂Se₃ by over half.", "The remaining notes are on the crystal's structure and ground state.", "Nearly all the compounds of Am from which the hull is built are copies of like elements' compounds, so a missing competing phase is likelier than usual.", "A partly filled 5f shell has several states in r²SCAN, and a calculation can end in one that is up to 0.1 eV per atom above the lowest, with another gap and another ranking of the magnetic orders. In our tests against measurement, r²SCAN bound trivalent americium too weakly, by about 0.8 eV for each Am atom, and tetravalent by 0.4. So it can make americium divalent where it really isn't.", "The ground state's moments on americium are the spins alone, without the orbital moments that spin–orbit coupling brings. In trivalent americium, the usual kind, the orbital moment cancels the spin, so americium may really have no moment.", "r²SCAN puts the filled 5f levels of americium too high and the empty ones too low, so the real gap may be much wider than r²SCAN's, as it was by 1.5 to 2 eV in our tests of three dioxides.", "r²SCAN+U can choose the wrong magnetic order, or give one to a crystal that really has none."], "caution": "Some of these results are doubtful; see the notes after them.", "values": {"sites": {"Sr": {"Vzz_1e21_V_per_m2": 7.08, "asymmetry": 0.22, "isotope": "87Sr", "quadrupole_coupling_size_MHz": 52.2, "highest_NQR_line_MHz": 8.67}, "Fe": {"Vzz_1e21_V_per_m2": -3.19, "asymmetry": 0.41}, "Am": {"Vzz_1e21_V_per_m2": null}, "O1": {"Vzz_1e21_V_per_m2": -4.22, "asymmetry": 0.95, "Vzz_axis": "at 83° to its shortest bond (to Fe)", "isotope": "17O", "quadrupole_coupling_size_MHz": 2.61, "highest_NQR_line_MHz": 0.697}, "O2": {"Vzz_1e21_V_per_m2": 3.76, "asymmetry": 0.9, "Vzz_axis": "along a (towards a neighbouring Fe)", "isotope": "17O", "quadrupole_coupling_size_MHz": 2.33, "highest_NQR_line_MHz": 0.626}, "O3": {"Vzz_1e21_V_per_m2": -4.65, "asymmetry": 0.48, "isotope": "17O", "quadrupole_coupling_size_MHz": 2.88, "highest_NQR_line_MHz": 0.83}, "O4": {"Vzz_1e21_V_per_m2": -5.94, "asymmetry": 0.16, "isotope": "17O", "quadrupole_coupling_size_MHz": 3.68, "highest_NQR_line_MHz": 1.1}}}, "structure": {"cell": {"a": 7.745, "b": 5.577, "c": 5.476}, "sites": [["Sr", "2a", 0, 0.2284, 0], ["Fe", "4b", 0.2503, 0.7562, 0.0037], ["Am", "2a", 0, 0.7079, 0.4933], ["O", "2a", 0, 0.277, 0.4772], ["O", "2a", 0, 0.7846, 0.0884], ["O", "4b", 0.2021, 0.9258, 0.6832], ["O", "4b", 0.2473, 0.4466, 0.8102]], "relaxed_in": "r²SCAN+U (U = 2.5 eV on Fe)", "starting_structure": "a guess, made by putting other elements into another crystal's structure, with its cell estimated from like compounds, by learned potentials and a fit to DFT's volumes"}, "ground_state": {"method": "r²SCAN+U", "program": "dft", "energy_above_hull_meV_per_atom": 43, "magnetic_order": "ferrimagnetic"}, "notes_on_the_results": {"notes": ["In 10²¹ V/m², Vzz comes out as +57.8 (asymmetry 0.54) at Am. That isn't given as a value, since the f shell may be partly filled, and this calculation can't be relied on for which of its orbitals are filled.", "By Löwdin's projections, O1's p orbital along the axis of Vzz holds 1.74 electrons, and the two across it 1.66 each on average; O3's p orbital along the axis of Vzz holds 1.73 electrons, and the two across it 1.64 each on average; O4's p orbital along the axis of Vzz holds 1.75 electrons, and the two across it 1.63 each on average. These counts move charge from anions to cations, so they compare only between sites with like neighbours, and to about 0.03 electron. In our tests an imbalance of under 0.2 electron followed the gradient poorly.", "The gradients are those of the magnetic state, whose order, uneven filling of the orbitals or slight distortion can give a site a gradient or an asymmetry that the structure's symmetry forbids. Where it makes a site's atoms differ, the largest is given. Vzz runs from −4.65 to −4.49 at O3 and from −3.19 to −3.01 at Fe. An NQR line leaves out the hyperfine field of that order, which would split it.", "Where the asymmetry is near 1, Vzz's sign and axis say little."]}, "run_times": {"this_property": ["r²SCAN+U single point with electric field gradients (20 atoms, 168 k-points, spin-polarised): 1.8 min on 16 vCPUs (Intel Xeon).", "r²SCAN+U single point (20 atoms, 168 k-points, spin-polarised): 47 s on 16 vCPUs (AMD EPYC).", "Together these used 41 vCPU-minutes."]}}